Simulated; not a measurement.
{"fragment": "Ir(cyclo[CCHCHCHCH])", "formula": "IrC5H4", "face": "IrAl(110)", "about": "Part of a network of reactions for the thermal atomic layer deposition of IrAl on itself. The slab was cut from the crystal at rev-vdW-DF2's lattice (a = 3.006 Å), and is 6.5 Å thick, with its lowest 50% of atoms held and Al and Ir outermost. In rev-vdW-DF2 it had the lowest surface energy, by only 1 to 3%, of 8 endings of 5 low-index faces that aren't polar, each in its smallest cell, at chemical potentials midway between those of the film's equilibria with its two neighbouring solids. In rev-vdW-DF2's tests of this slab with Cl, CO and an adatom, a finer k-mesh than the energies' moved an energy of adsorption by up to 0.04 eV (2.2%), a wider cell (where the site was the same) by 0.02 eV (1.0%), and more held layers by 0.08 eV (4.1%), where the percentages are of those energies' mean size.", "method": "Plane-wave PAW DFT. rev-vdW-DF2 made the structures and vibrations, from starts that learned potentials proposed, and r²SCAN+rVV10, optB88-vdW and RPBE are single points on those structures. optB88-vdW is close kin to rev-vdW-DF2, so their agreement shows little, and RPBE has no dispersion, so it binds large fragments too weakly. A star marks what is adsorbed. Each fragment is alone in its cell on a clean face, where a film that grows is crowded and rough. Energies are electronic, with no zero-point energy unless they say so. The slab is Al32Ir32, with its lowest 32 atoms held, in a cell of 1.02 nm² by 25 Å, with a dipole correction. Its k-mesh is 2×2 shifted for structures and 3×3 for energies, which are extrapolated from a Gaussian smearing of 0.2 eV. Each energy had a search for lower electronic states. rev-vdW-DF2's also tested for a magnet, and the other methods have spin only where it found one. Free molecules and solids were relaxed in rev-vdW-DF2 too, in cells and meshes of their own, and each method has one cutoff for them and the slab. Atoms count as bonded within 1.22 times the sum of their covalent radii plus 0.1 Å, and hollows of different stacking aren't told apart. Wavenumbers are with the slab held still, so by the reduced mass the stretch of a bond to one of its atoms is too low, by up to about half where that atom is much the lighter.", "search": "The learned potential PET-MAD relaxed 112 starts, which were made by docking it at random sites. It then tried 96 changes to the lowest. Another learned potential relaxed 144 more starts. DFT relaxed 5 of the proposed structures.", "known_errors": ["Against 9 binding energies of H, O and small molecules on Ru, Rh and Ir, derived from measurements, the mean absolute error was 0.33 eV (29% of the mean size) in rev-vdW-DF2, 0.49 (43%) in r²SCAN+rVV10, 0.33 (29%) in optB88-vdW and 0.29 (25%) in RPBE. In rev-vdW-DF2, all of them were too strong. RPBE's error is mostly that of NH₃ and two alkanes, which it binds too weakly or not at all. In rev-vdW-DF2, 7 differences between them of over 0.2 eV (0.61 on average) were 25% off, and 100% had the right sign. So rev-vdW-DF2 missed our pass mark (0.2 eV and 25%, with differences under 50% off and 85% right in sign). Trends between faces are barely tested. No measured case had a halogen, a precursor or a large ligand, or was on Mo or a compound.", "In all 26 whole reactions that were checked against tabulated enthalpies (of metal halides, carbonyls and RuO₄), all four methods put the way from the gaseous precursor to the film too far uphill, by a mean 1.6 to 1.9 eV a molecule (47% to 57% of the mean size). Their spread doesn't show this error, and how it's shared among the steps is unknown.", "A random 75 early fragments were searched again, about three times as hard and from another seed. In rev-vdW-DF2 that found a state over 0.1 eV lower (3% of a mean formation energy) in 6 of them, by at most 0.8 eV. The larger ones among them had had about 50 to 65 starts on PET-MAD, where later ones have 112."], "first_starts_that_became_something_else_on_PET-MAD": {"Ir(cyclo[CCCHCHCH])* + H*": 4}, "formation_energy_eV": {"reaction": "Ir(solid) + 5 CH4(g) → Ir(cyclo[CCHCHCHCH])* + 8 H2(g)", "rev-vdW-DF2": 6.22, "r²SCAN+rVV10": 6.82, "optB88-vdW": 6.25, "RPBE": 7.44, "range": "1.22 eV, 18% of their mean size (0.60 eV without RPBE)", "signs": "agree"}, "in_rev-vdW-DF2": {"bonded": "Ir to 2 Al and 1 Ir; C to 1 Ir", "bonds_to_the_slab_Å": {"Ir1–Ir(s)": [2.45], "Ir1–Al(s)": [2.56, 2.56], "C2–Ir(s)": [2.06]}, "own_bonds_Å": {"Ir1–C2": 2.21, "Ir1–C3": 2.21, "C2–C3": 1.47, "Ir1–C5": 2.26, "C3–C5": 1.43, "Ir1–C7": 2.26, "C5–C7": 1.43, "Ir1–C9": 2.21, "C2–C9": 1.47, "C7–C9": 1.43}, "bader_charge_e": -0.68, "bader_charges_e": {"Ir1": -0.47, "C2": -0.18, "C3": -0.1, "C5": -0.08, "C7": -0.08, "C9": -0.1}, "work_function_eV": {"clean": 5.22, "with_it": 4.07}, "d_band_centre_of_the_bonded_atoms_when_clean_eV": -1.69, "largest_move_of_a_slab_atom_Å": 0.23, "wavenumbers_cm-1": "61 93 124 129 199 226 323 342 384 523 568 793 802 817 848 904 908 989 1006 1041 1087 1140 1248 1309 1368 1379 3087 3087 3140 3152", "poses_and_their_eV_above_it_on_the_structures_mesh": [["Ir to 2 Al and 1 Ir; C to 1 Ir", 0.0], ["Ir to 2 Al and 2 Ir; C to 1 Ir (×2)", 0.23], ["Ir to 2 Al and 2 Ir; C to 1 Al and 1 Ir (×2)", 0.61]], "structure_Å": "Ir1 0.00 0.00 1.76; C2 -1.80 1.27 1.89; C3 -2.03 0.03 2.63; H4 -2.80 -0.70 2.38; C5 -1.12 -0.08 3.73; H6 -1.05 -0.92 4.42; C7 -0.29 1.08 3.72; H8 0.52 1.30 4.41; C9 -0.71 1.91 2.63; H10 -0.27 2.88 2.37; Al(s) 0.37 1.71 -0.10; Al(s) -1.49 -0.92 -0.10; Ir(s) 1.24 -0.88 -0.15; Ir(s) -2.37 1.67 -0.05"}, "run_times": ["a search for a fragment's poses with the learned potential PET-MAD (74 atoms): 443 s on 16 vCPUs (Intel Xeon).", "relaxations with a learned potential, and not DFT (74 atoms): 18 s on one shared H100.", "rev-vdW-DF2 relaxation of a slab, 6 runs (64 to 74 atoms): 18 to 208 s each on 16 vCPUs (AMD EPYC, Intel Xeon).", "rev-vdW-DF2 single point on a slab, with a search for lower electronic states, 3 runs (64 to 74 atoms): 13 to 309 s each on 16 vCPUs (AMD EPYC, Intel Xeon).", "r²SCAN+rVV10 single point on a slab, with a search for lower electronic states, 2 runs (64 to 74 atoms): 79 to 347 s each on 16 vCPUs (AMD EPYC, Intel Xeon).", "optB88-vdW single point on a slab, with a search for lower electronic states, 2 runs (64 to 74 atoms): 30 to 55 s each on 16 vCPUs (AMD EPYC, Intel Xeon).", "RPBE single point on a slab, with a search for lower electronic states, 2 runs (64 to 74 atoms): 19 to 24 s each on 16 vCPUs (AMD EPYC).", "rev-vdW-DF2 force constants of an adsorbate by finite differences in the DFT code, 2 runs (74 atoms): 261 to 795 s each on 16 vCPUs (AMD EPYC, Intel Xeon)."]}